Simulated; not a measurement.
{"formula": "CoTeO4", "space_group": "P2/m", "property": "magnetic ground state among collinear orders", "method": {"name": "r²SCAN+U+rVV10 (U = 2.3 eV on Co)", "program": "dft", "known_error": "On oxides and halides with a U in our tests, it told rightly whether a magnet has a net moment or is an antiferromagnet in 158 of 184, missed measured ordered moments by 0.3 μB on average, and gave an order to 10 of 11 that really have none. Its competing phases and elements may have used any of our builds. Put on one zero, their energies agreed within 0.13 meV per atom in nine of ten, but about one magnetic run in fifty ended in another state."}, "notes": ["The moments are spins alone, and a site's is that within a sphere whose radius is about 0.4 of its atom's shortest bond.", "A label such as O2 counts that element's sites, in the structure's order.", "The values with spin–orbit coupling rest on a further run, with no atom moved and the spins started along c. All the others leave it out.", "In our tests on oxides, the gap in r²SCAN with a U missed measured ones by 0.5 eV on average, and was about as often too wide as too narrow."], "caution": "Some of these results are doubtful; see the notes after them.", "values": {"magnetic_order": "antiferromagnetic", "kind_of_order_is_decided_in_this_method": true, "net_moment_μB_per_formula_unit": 0.0, "site_moments_μB": {"Co": [2.6, -2.6], "O2": [0.08, -0.08]}, "with_spin_orbit": {"sizes_of_spin_moments_μB": {"Co": 2.59}}, "without_it_on_the_same_k_points": {"sizes_of_spin_moments_μB": {"Co": 2.6}}, "list_of_orders": [{"order": "the ground state's order (spins opposed in none of the Co–Co pairs at 3.06 Å, none at 4.70 Å and all at 5.47 Å)", "energy_meV_per_magnetic_atom": -4.4}, {"order": "spins opposed in none of the Co–Co pairs at 3.06 Å, all at 4.70 Å and all at 5.47 Å", "energy_meV_per_magnetic_atom": -4.2}, {"order": "spins opposed in none of the Co–Co pairs at 3.06 Å, all at 4.70 Å and none at 5.47 Å", "energy_meV_per_magnetic_atom": -0.4}, {"order": "parallel spins", "energy_meV_per_magnetic_atom": 0}, {"order": "spins opposed in all of the Co–Co pairs at 3.06 Å, all at 4.70 Å and none at 5.47 Å", "energy_meV_per_magnetic_atom": 3.5}]}, "structure": {"cell": {"a": 4.703, "b": 3.059, "c": 5.464, "beta": 113.61}, "sites": [["Co", "1a", 0, 0, 0], ["Te", "1f", 0, 0.5, 0.5], ["O", "2m", 0.2501, 0, 0.7181], ["O", "2n", 0.197, 0.5, 0.2611]], "relaxed_in": "r²SCAN+U+rVV10 (U = 2.3 eV on Co)", "starting_structure": "a calculated one from the Alexandria database"}, "ground_state": {"method": "r²SCAN+U+rVV10", "program": "dft", "energy_above_hull_meV_per_atom": 154}, "notes_on_the_results": {"notes": ["By their coarse meshes of k-points, the list's energies can be several meV off.", "The crystal lies 154 meV per atom above another structure of this formula, one from the Materials Project in space group P2_1/c.", "Spins are parallel out to 4.70 Å, and opposed in all of the Co–Co pairs at 5.46 Å and in 1/3 at 5.61 Å. The spins form alternating (001) layers, 5.0 Å apart.", "This is the lowest state found from 14 collinear starts. The list's distances and energies, per Co, are from rougher runs with fewer k-points, on the structure relaxed from parallel spins. With the two compared states relaxed and with the full k-points, this state lies 4.4 meV per Co below parallel spins. The list leaves out further states, from +0.5 up.", "The electrons with a U may settle in several states, and this is the lowest that a search found in this cell."]}}